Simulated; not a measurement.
{"formula": "Sr2CuO2(CO3)", "space_group": "I4/m", "property": "altermagnetism and spin splitting", "method": {"name": "r²SCAN+U (U = 3 eV on Cu)", "program": "dft", "known_error": "Its classing of a given order agreed with a second analysis for all 137 antiferromagnets in our tests, and r²SCAN overstated the largest splitting by 40% in the one metal that we set against photoemission (Yang et al., arXiv:2405.12575)."}, "notes": ["These values belong to the calculated collinear order, which may well not be the real one, and another order would have others.", "In the calculated order, spins are opposed in all of the Cu–Cu pairs at 3.90 Å and in none at 5.52 Å. The real crystal's pattern can be another.", "The remaining notes are on the crystal's structure and ground state.", "In our tests on ten oxides and oxychlorides of divalent Cu, the gap in r²SCAN with a U missed measured ones by 0.4 eV on average, and was from 1.0 too narrow to 0.4 too wide.", "r²SCAN+U can choose the wrong magnetic order, or give one to a crystal that really has none."], "structure": {"cell": {"a": 7.809, "c": 15.006}, "sites": [["Sr", "4e", 0, 0, 0.1284], ["Sr", "4e", 0, 0, 0.3516], ["Sr", "8g", 0, 0.5, 0.1357], ["Cu", "8f", 0.25, 0.25, 0.25], ["C", "8h", 0.2449, 0.2641, 0], ["O", "8h", 0.0789, 0.2659, 0], ["O", "16i", 0.0001, 0.2499, 0.2394], ["O", "16i", 0.1744, 0.2367, 0.4256]], "relaxed_in": "r²SCAN+U (U = 3 eV on Cu)", "starting_structure": "a calculated one from the Alexandria database"}, "values": {"is_altermagnet": true, "largest_spin_moment_within_a_sphere_μB": 0.58, "wave_type": "d", "mean_splitting_in_the_top_1_eV_of_filled_states_eV": 0.014, "mean_splitting_in_the_bottom_1_eV_of_empty_states_eV": 0.024, "largest_splitting_in_those_filled_states_eV": 0.064, "is_clearly_below_other_sorts_of_order": false, "best_other_order_less_best_altermagnet_meV_per_magnetic_atom": -0.1}, "ground_state": {"method": "r²SCAN+U", "program": "dft", "energy_above_hull_meV_per_atom": 19, "magnetic_order": "antiferromagnetic"}, "notes_on_the_results": {"notes": ["It is an altermagnet, of d-wave type. No translation or inversion takes one spin's atoms to the other's, but a fourfold rotation does. So the two spins' bands are split, with a sign that changes across two surfaces through Γ. Of the orders that were searched, the best that isn't an altermagnet lies within 0.5 meV per Cu of it, which is too close to rank. That compares the best order of each sort on the structure and k-points of the search's rougher runs, and so leaves out what each gains by relaxing. The two oppose about the same shares of the near pairs of spins, so a list of orders by those shares may show them as one. An order that alternates from cell to cell is no altermagnet. For each of the 3 distinct ways to double the cell, the one that is most like this order was also run, with no atom moved from this order's own relaxed structure. The lowest of those, which alternates across the (001) planes, lies within 0.5 meV per Cu of it, which is too close to rank. The energy that is given for the best other order counts the lowest of the doubled cells too.", "The splittings leave out spin–orbit coupling, and are between each band and the same band of the other spin at its k-point. A mean splitting is over a mesh of 251 k-points that is skewed to keep off the planes where symmetry allows no splitting. The largest splitting found in the top 1 eV of the filled states is 0.064 eV, between −0.61 and −0.55 eV from the valence top, at a point near k = (0.25, 0.25, 1). Bands are paired in order of energy, which understates a splitting where they cross. Here k is in the reciprocal axes of the conventional cell."]}, "run_times": {"this_property": ["r²SCAN+U single point with band energies (36 atoms, 5×5×5 k-mesh, bands at 125 k-points, spin-polarised): 2.0 min on 16 vCPUs (Intel Xeon).", "r²SCAN+U single point, 4 runs (spin-polarised): from 52 s to 70 s (both of those: 72 atoms, 32 k-points) on 16 vCPUs, summing to 4.2 min.", "Together these used 99 vCPU-minutes."]}}